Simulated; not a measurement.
{"formula": "Pd2Cu4Au3", "space_group": "C2/m", "property": "relaxed structure and formation energy", "method": {"name": "r²SCAN", "program": "dft", "known_error": "On alloys and other crystals with few anions or none in our tests, it missed measured formation enthalpies by 0.05 eV per atom and volumes by 1.5% on average. Its competing phases and elements may have used any of our builds. Put on one zero, their energies agreed within 0.13 meV per atom in nine of ten, but about one magnetic run in fifty ended in another state."}, "notes": ["A learned potential took the relaxation's first steps, and DFT finished it. No distortion of lower symmetry was looked for, except any that an order of spins or orbitals brings, so the crystal may be unstable against one.", "The values with spin–orbit coupling rest on a further run, with no atom moved. All the others leave it out.", "The hull is built from a list of measured and predicted phases of these elements, in the same method. Most of those were relaxed by a learned potential and then loosely by DFT, which in a few left the potential's cell as it was.", "In our tests the cohesive energies of 22 transition metals missed by 0.4 eV per atom on average, and a compound carries its elements' errors in proportion.", "The states at the Fermi level are averaged over about 0.1 eV.", "A label such as Cu1 counts that element's sites, in the structure's order.", "The formation energy is relative to fcc Pd (ferromagnetic in r²SCAN, unlike the real metal; the moments lower that metal by about 10 meV per Pd atom), fcc Cu and fcc Au.", "Our list of phases has no other structure of this formula, so none was compared."], "values": {"formation_energy_eV_per_atom": -0.107, "energy_above_hull_meV_per_atom": 19, "cohesive_energy_eV_per_atom": 3.89, "band_gap_eV": 0.0, "states_at_fermi_level_per_eV_per_atom": 0.32, "unenhanced_sommerfeld_coefficient_mJ_per_K2_per_mol_of_atoms": 0.75, "density_g_per_cm3": 13.62, "volume_Å3_per_atom": 14.33, "magnetic_order": "none", "formation_energy_with_spin_orbit_eV_per_atom": -0.116, "band_gap_with_spin_orbit_eV": 0.0, "states_at_fermi_level_with_spin_orbit_per_eV_per_atom": 0.32, "dimensions_of_bonding": 3, "is_polar": false, "nearest_neighbours_Å": {"Cu–Au": 2.61, "Pd–Cu": 2.61}, "neighbours": {"Pd": "7 Cu at 2.61 to 2.72 Å and 5 Au (4 at 2.79 and 1 at 2.86 Å) [cuboctahedron]", "Cu1": "6 Au (2 at 2.64, 2 at 2.68 and 2 at 2.88 Å), 3 Pd (2 at 2.69 and 1 at 2.72 Å) and 3 Cu (1 at 2.72 and 2 at 2.84 Å) [cuboctahedron]", "Cu2": "4 Pd (1 at 2.61 and 3 at 2.68 Å), 4 Au (1 at 2.61, 2 at 2.67 and 1 at 2.68 Å) and 4 Cu (2 at 2.77 and 2 at 2.84 Å) [cuboctahedron]", "Au1": "8 Cu (4 at 2.67 and 4 at 2.68 Å) and 4 Pd at 2.79 Å [cuboctahedron]", "Au2": "6 Cu at 2.61 to 2.88 Å, 3 Au (1 at 2.72 and 2 at 2.80 Å) and 3 Pd (2 at 2.79 and 1 at 2.86 Å) [cuboctahedron]"}, "shortest_distances_of_other_pairs_Å": {"Pd–Pd": 3.91}, "lowest_mixture_of_other_formulas": [{"formula": "PdCu2Au", "space_group": "I4/mmm", "share_of_atoms": 0.525, "formation_energy_eV_per_atom": -0.14, "structure_is_from": "OQMD"}, {"formula": "PdCu3Au2", "space_group": "P4/nmm", "share_of_atoms": 0.364, "formation_energy_eV_per_atom": -0.115, "structure_is_from": "our own calculations"}, {"formula": "Pd3Au8", "space_group": "C2/m", "share_of_atoms": 0.111, "formation_energy_eV_per_atom": -0.099, "structure_is_from": "Alexandria"}], "energy_above_that_mixture_meV_per_atom": 19}, "structure": {"cell": {"a": 8.251, "b": 3.973, "c": 8.08, "beta": 103.18}, "sites": [["Pd", "4i", 0.3352, 0, 0.784], ["Cu", "4i", 0.0009, 0, 0.3318], ["Cu", "4i", 0.3322, 0, 0.1064], ["Au", "2a", 0, 0, 0], ["Au", "4i", 0.3337, 0, 0.4303]], "relaxed_in": "r²SCAN", "before_relaxation": {"source": "a calculated one from the Alexandria database", "space_group": "C2/m", "cell": {"a": 8.416, "b": 3.952, "c": 8.299, "beta": 104.15}, "sites": [["Pd", "4i", 0.3344, 0, 0.7843], ["Cu", "4i", 0.0005, 0, 0.3295], ["Cu", "4i", 0.3328, 0, 0.1082], ["Au", "2a", 0, 0, 0], ["Au", "4i", 0.3341, 0, 0.4323]]}}, "notes_on_the_results": {"notes": ["No lower state came from starting with parallel or opposed spins."]}, "run_times": {"relaxation_and_ground_state": ["The learned potential PET-MAD, first guess at the structure, which DFT may not use (9 atoms): 13 s on 4 vCPUs (AMD EPYC).", "r²SCAN single point, 3 runs (9 atoms): from 14 s (72 k-points, spin-polarised) to 15 s (320 k-points, light settings) on 4 vCPUs (AMD EPYC), summing to 44 s.", "r²SCAN single point, 9 runs: from 9 s (9 atoms, 288 k-points, spin-polarised, light settings) to 38 s (18 atoms, 144 k-points, spin-polarised, light settings) on 16 vCPUs, summing to 2.6 min.", "r²SCAN relaxation (9 atoms, 300 k-points, 6 steps): 14 s on 16 vCPUs (AMD EPYC).", "r²SCAN single point with band energies (9 atoms, 384 k-points, bands at 451 k-points): 22 s on 16 vCPUs (AMD EPYC).", "r²SCAN single point with density of states (9 atoms, 192 k-points, 1,536-point k-mesh for the density of states): 13 s on 16 vCPUs (AMD EPYC).", "r²SCAN+SOC single point with density of states (9 atoms, 192 k-points, 1,536-point k-mesh for the density of states): 85 s on 16 vCPUs (AMD EPYC).", "Together these used 82 vCPU-minutes."]}}